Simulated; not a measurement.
{"formula": "Sr4Bi2N", "space_group": "I4/mmm", "property": "plasma frequency and Fermi velocity", "method": {"name": "r²SCAN+rVV10", "program": "The DFT code and BoltzTraP2 26.3.1", "known_error": "In our tests on 28 metals, its plasma frequencies missed the measured ones by 13% in the median and were mostly too high, most of all in the magnets Fe and FeSn, at 1.7 and 2.6 times the measured."}, "notes": ["BoltzTraP2 interpolated the bands from 100 irreducible k-points. The sums over the Fermi surface are at 300 K, without spin–orbit coupling. The plasma frequency is Drude's, unscreened. All electrons are taken to have one mean free path λ, which isn't calculated. Correlations that make electrons heavier are left out."], "structure": {"cell": {"a": 5.107, "c": 17.125}, "sites": [["Sr", "4c", 0, 0.5, 0], ["Sr", "4e", 0, 0, 0.1606], ["Bi", "4e", 0, 0, 0.3603], ["N", "2a", 0, 0, 0]], "relaxed_in": "r²SCAN+rVV10", "starting_structure": "a calculated one from the Open Quantum Materials Database"}, "values": {"plasma_frequency_eV": 2.11, "rms_fermi_velocity_1e5_m_per_s": 3.36, "resistivity_times_mean_free_path_1e-16_ohm_m2": 38.4, "lowest_plasma_frequency_eV": 1.69, "highest_plasma_frequency_eV": 2.29, "resistivity_times_mean_free_path_along_best_axis_1e-16_ohm_m2": 32.8, "resistivity_times_mean_free_path_along_worst_axis_1e-16_ohm_m2": 58.6}, "ground_state": {"method": "r²SCAN+rVV10", "program": "dft", "energy_above_hull_meV_per_atom": 55, "magnetic_order": "none"}, "notes_on_the_results": {"notes": ["The plasma frequency is 2.29 eV in the ab plane and 1.69 along c, with a root mean square of 2.11. On their own k-mesh, these sums have 0.48 states per eV and atom at the Fermi level.", "The resistivity times λ is 32.8 × 10⁻¹⁶ Ω m² in the ab plane and 58.6 along c, with a harmonic mean of 38.4."]}, "run_times": {"this_property": ["r²SCAN+rVV10 single point with band energies (7 atoms, 243 k-points, bands at 46 k-points): 26 s on 4 vCPUs (Intel Xeon).", "r²SCAN+rVV10 single point with band energies, 2 runs (7 atoms, 243 k-points): 7 s (bands at 320 k-points) and 9 s (bands at 100 k-points) on 16 vCPUs.", "BoltzTraP2, band interpolation and Boltzmann transport, 2 runs (7 atoms, 7 bands): 3 s (100 irreducible k-points) and 4 s (46 irreducible k-points) on 4 vCPUs (AMD EPYC).", "Together these used 6.5 vCPU-minutes."]}}